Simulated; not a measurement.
{"formula": "Sc2SbSe", "space_group": "Pnma", "property": "Mössbauer parameters", "of": {"nucleus": "121Sb"}, "method": {"name": "r²SCAN", "program": "dft", "known_error": "In our tests its isomer shifts missed 16 measured ones by 0.5 mm/s on average, and its quadrupole couplings missed 83 measured ones of various elements, three of them Sb's, by 10% in the median."}, "notes": ["The parameters are for atoms at rest. Velocities are for the γ ray of 37.13 keV. The coupling is eQVzz, for the ground level's tabulated quadrupole moment Q of −543 mb (Stone, IAEA, INDC(NDS)-0833, 2021).", "The isomer shift is against InSb, from the density at the nucleus by a straight line that is fitted to the measured shifts of 16 sites. In our tests that line put InSb itself at +0.47 mm/s, and not at zero. How well it ranks similar crystals hasn't been tested.", "Spin–orbit coupling is left out, which can move the gradients at and beside Sb. In our tests it moved some heavy elements' by next to nothing, and Bi's in Bi₂Se₃ by over half."], "caution": "The crystal's structure or ground state is in some doubt; see the notes after the results.", "values": {"sites": {"Sb": {"isomer_shift_mm_per_s": 1.63, "quadrupole_coupling_mm_per_s": 0.64, "Vzz_1e21_V_per_m2": -1.45, "asymmetry": 0.03, "Vzz_axis": "at 43° to its shortest bond (to Sc)"}}}, "structure": {"cell": {"a": 6.841, "b": 4.03, "c": 13.578}, "sites": [["Sc", "4c", 0.1589, 0.25, 0.2434], ["Sc", "4c", 0.2594, 0.25, 0.5012], ["Sb", "4c", 0.0929, 0.25, 0.8557], ["Se", "4c", 0.4167, 0.25, 0.101]], "relaxed_in": "r²SCAN", "starting_structure": "a guess, made by putting other elements into another crystal's structure, and relaxing or resizing it with learned potentials"}, "ground_state": {"method": "r²SCAN", "program": "dft", "energy_above_hull_meV_per_atom": 0, "magnetic_order": "none"}, "notes_on_the_results": {"notes": ["By Löwdin's projections, Sb's valence shell holds 1.60 s and 4.15 p electrons, of which the p orbital along the axis of Vzz holds 1.39 electrons, and the two across it 1.38 each on average. These counts move charge from anions to cations, so they compare only between sites with like neighbours, and to about 0.03 electron. In our tests an imbalance of under 0.2 electron followed the gradient poorly. In a few test crystals an s electron was worth about −19 mm/s of shift, and a p electron +1.", "The remaining notes are on the crystal's structure and ground state.", "Learned potentials relaxed some other structures of this formula and put them higher, and DFT didn't calculate them, so one may still be lower."]}, "run_times": {"this_property": ["r²SCAN single point with electric field gradients, 2 runs (16 atoms): 16 s (240 k-points) and 25 s (504 k-points) on 16 vCPUs (AMD EPYC).", "r²SCAN single point (16 atoms, 240 k-points): 28 s on 16 vCPUs (AMD EPYC).", "Together these used 18 vCPU-minutes."]}}